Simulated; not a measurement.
{"formula": "La3MoO7", "space_group": "Pmn2_1", "property": "surface energy and band edges", "of": {"face": "(1 0 1)", "terminations": ["O, with O at 0.16 Å, O at 0.49 Å and La at 0.62 Å beneath it as cut", "O, with 2 O at 1.40 Å beneath it as cut"]}, "method": {"name": "r²SCAN+U (U = 2.7 eV on Mo) on a slab", "program": "dft"}, "notes": ["Those differ slightly, which adds to the error of any difference between the runs, and can by itself fail a check.", "The cut parts a slightly buckled plane of atoms, and a face that ends in the whole plane can have very different values.", "The cut breaks 15.4 La–O (2.34 to 3.08 Å) and 1.9 Mo–O (2.06 Å) bonds per nm², besides 1.9 La–O (3.23 Å) contacts, for the two new faces together.", "The slab's two sides differ, so its energy and stress are their means, and any pair of numbers is in the order of the terminations.", "In the slab, the orbitals that have a U started from the crystal's own filling. The free atoms were slightly shaken. The outer ions' other fillings weren't searched, and one may lie lower.", "The slab is bare and stoichiometric. A learned potential (PET-OMat) chose its cut and starting positions, from which r²SCAN+U relaxed it, with its middle held.", "The remaining notes are on the crystal's structure and ground state.", "The gap in r²SCAN+U may be too narrow, but a U on Mo or W can also open a gap in a crystal that is really a metal.", "r²SCAN+U can choose the wrong magnetic order, or give one to a crystal that really has none.", "A U can give moments to a compound with one d electron that really has none, as it does the metal SrVO₃, and VO₂, whose ions really pair.", "With a U, an order of the d orbitals can distort a crystal far more than it really does."], "caution": "Some of these results are doubtful; see the notes after them.", "values": {"mean_surface_energy_J_per_m2": null, "ionisation_energy_eV": null, "electron_affinity_eV": null}, "structure": {"cell": {"a": 11.149, "b": 7.716, "c": 7.625}, "sites": [["La", "2a", 0, 0.2414, 0], ["La", "2a", 0, 0.7419, 0.0624], ["La", "4b", 0.2216, 0.499, 0.73], ["La", "4b", 0.2244, 0.9982, 0.3407], ["Mo", "2a", 0, 0.2534, 0.5319], ["Mo", "2a", 0, 0.7527, 0.5366], ["O", "2a", 0, 0.0043, 0.4631], ["O", "2a", 0, 0.5037, 0.6081], ["O", "4b", 0.12, 0.7139, 0.344], ["O", "4b", 0.1214, 0.2148, 0.7324], ["O", "4b", 0.1259, 0.7906, 0.7065], ["O", "4b", 0.1311, 0.4956, 0.0109], ["O", "4b", 0.1316, 0.9974, 0.0641], ["O", "4b", 0.1336, 0.2922, 0.3842]], "relaxed_in": "r²SCAN+U (U = 2.7 eV on Mo)", "starting_structure": "a calculated one from the Materials Project", "slab": {"atoms": 88, "thickness_A": 12.6, "surface_cell": {"a": 7.72, "b": 13.51, "gamma": 90.0}}}, "ground_state": {"method": "r²SCAN+U", "program": "dft", "energy_above_hull_meV_per_atom": 6, "magnetic_order": "ferromagnetic", "kind_of_order_is_decided_in_this_method": false}, "notes_on_the_results": {"notes": ["The slab, or the cell that it's set against, may not have kept the crystal's state of spins and orbitals. So its figures are unreliable, and none is given as a value.", "The remaining notes are on the crystal's structure and ground state.", "The crystal's relaxation began in space group Pnma with 44 atoms in the primitive cell, and didn't keep that symmetry.", "The crystal lies 6 meV per atom above another structure of this formula, one from the Materials Project in space group P2_12_12_1.", "The magnetic order is undecided, since the lowest states are too close to rank with confidence.", "The gap depends on the order: in r²SCAN+U and on the same k-points, another state, with opposed spins and no net moment, has a gap that is 0.10 eV wider."], "on_the_method": {"known_error": "None applies, since it gives no value."}}, "run_times": {"this_property": ["The learned potential PET-OMat, first guess at the structure, which DFT may not use (44 atoms): 17 s on 4 vCPUs (AMD EPYC).", "The learned potential PET-OMat, screening and relaxations of candidate slabs, 4 runs: from 5.2 min (at most 96 atoms, 1 face) to 20 min (at most 200 atoms, 7 faces) on 16 vCPUs (Intel Xeon), summing to 48 min.", "r²SCAN+U single point, 4 runs (132 atoms, spin-polarised, cell with vacuum): from 28 min (6 k-points) to 4.3 h (28 k-points) on 32 vCPUs, summing to 7.3 h.", "r²SCAN+U single point, 18 runs (spin-polarised): from 33 s (44 atoms, 24 k-points) to 12 min (132 atoms, 6 k-points, cell with vacuum) on 16 vCPUs (AMD EPYC), summing to 86 min.", "r²SCAN+U relaxation in a fixed cell, 10 runs (spin-polarised): from 4.3 min (44 atoms, 24 k-points, 13 steps) to 25 min (88 atoms, 6 k-points, cell with vacuum, 16 steps) on 16 vCPUs (AMD EPYC), summing to 2.0 h.", "r²SCAN+U relaxation in a fixed cell (132 atoms, 6 k-points, spin-polarised, cell with vacuum, 9 steps): 10 min on 32 vCPUs (AMD EPYC).", "r²SCAN+U single point with band energies, 2 runs (spin-polarised): 34 s (44 atoms, 18 k-points, bands at 1 k-point) and 16 min (132 atoms, 12 k-points, bands at 17 k-points, cell with vacuum) on 16 vCPUs (AMD EPYC).", "HSE06 single point with band energies (44 atoms, 18 k-points, bands at 2 k-points, spin-polarised): 3.2 min on 32 vCPUs (AMD EPYC).", "PBEsol+U single point, 2 runs (44 atoms, 4 k-points, spin-polarised): 26 to 30 s each on 4 vCPUs.", "PBEsol+U search for the lowest filling of the orbitals (44 atoms, 4 k-points, spin-polarised, light settings): 11 min on 4 vCPUs (AMD EPYC).", "HSE06 single point with band energies (44 atoms, 18 k-points, bands at 2 k-points, spin-polarised): 17 min on 32 vCPUs (AMD EPYC).", "Together these used 322 vCPU-hours.", "These runs were for 7 cuts of its faces together."]}}